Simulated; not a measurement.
{"formula": "Sr2In", "space_group": "Cmcm", "property": "magnetic ground state among collinear orders", "method": {"name": "r²SCAN", "program": "dft", "known_error": "On metals with no moment on V to Ni or in an f shell in our tests, it told rightly whether a magnet has a net moment or is an antiferromagnet in 4 of 7, gave moments to 7 of 18 that have no magnetic order, and made weak magnets' moments several times too large. Its competing phases and elements may have used any of our builds. Put on one zero, their energies agreed within 0.13 meV per atom in nine of ten, but about one magnetic run in fifty ended in another state."}, "notes": ["The moments are spins alone, and a site's is that within a sphere whose radius is about 0.4 of its atom's shortest bond.", "A label such as Sr2 counts that element's sites, in the structure's order.", "The polarisation is averaged over about 0.1 eV."], "caution": "Some of these results are doubtful; see the notes after them.", "structure": {"cell": {"a": 4.19, "b": 19.338, "c": 5.969}, "sites": [["Sr", "4c", 0, 0.0735, 0.25], ["Sr", "4c", 0, 0.788, 0.25], ["In", "4c", 0, 0.4274, 0.25]], "relaxed_in": "r²SCAN", "starting_structure": "a calculated one from the Alexandria database"}, "values": {"magnetic_order": "ferromagnetic", "kind_of_order_is_decided_in_this_method": false, "net_moment_μB_per_formula_unit": 0.22, "magnetisation_T": 0.021, "site_moments_μB": {"Sr2": 0.07}, "spin_polarisation_at_fermi_level_percent": 17, "list_of_orders": [{"order": "parallel spins", "energy_meV_per_magnetic_atom": 0}, {"order": "no moments", "energy_meV_per_magnetic_atom": 49}]}, "ground_state": {"method": "r²SCAN", "program": "dft", "energy_above_hull_meV_per_atom": 87}, "notes_on_the_results": {"notes": ["A rougher run with slight opposed spins ended close enough in energy to parallel spins that those may not be the lowest, so the kind of order isn't decided.", "By their coarse meshes of k-points, the list's energies can be several meV off.", "Another structure of this formula, one built by analogy with a form of Eu₂In, in space group Pnma, lies 79 meV per atom below the crystal.", "DFT often gives a metal weak moments that the real one lacks, so this one's may not be real.", "This is the lowest state found from seven collinear starts. The list's distances and energies, per magnetic atom, are from rougher runs with fewer k-points, on the structure relaxed from parallel spins. With the two compared states relaxed and with the full k-points, the best other state lies 33 meV per magnetic atom higher. One rougher run, whose opposed spins are slight within the atomic spheres, ended 11.7 meV per magnetic atom above parallel spins, and isn't counted among the other states. So parallel spins may lead by less or not at all. The atoms that count as magnetic here are half of the Sr."]}}